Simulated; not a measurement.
{"material": "amorphous Si₈₉P₁₁ oxide", "nominal_atomic_percent": {"O": 67.27, "P": 3.6, "Si": 29.13}, "how_its_cells_were_made": "The learned potential PET-MAD-S 1.6 cooled 6 melts of about 100 atoms (starting temperature 4300 to 4400 K) at 95 to 98 K/ps, with its pressure corrected to DFT's, to 45% of their starting temperature, and then to 300 K in a few ps. VASP, in r²SCAN+rVV10 without spin, then relaxed each glass's atoms and volume at 0 K. Springs kept the hot anions from pairing. So fast a quench leaves more disorder than a real glass has, and the composition may really crystallise or unmix.", "cells": 6, "density": {"method": "The volume that VASP's r²SCAN+rVV10 gave after the learned potential's quench.", "known_error": "It was 4% from the measured density (root mean square) in 45 oxide glasses and dense films.", "g_per_cm3": 2.31}, "thermal_conductivity": {"method": "Calculated by the harmonic theory of Allen and Feldman, in r²SCAN+rVV10 without spin, by our plane-wave PAW DFT code. That relaxed each cell's atoms again at its volume, to 0.003 eV/Å, and found its force constants by perturbation theory, at 500 eV and Γ. They were interpolated to 4×4×4 wavevectors, with the long-ranged forces of the Born charges. A mode's diffusivity sums its couplings to the others by the heat flux, and we gave that sum's delta function a Gaussian's standard deviation of 1.5 to 1.6 meV, which is four spacings of the lower half of the modes. The modes have Bose–Einstein statistics, and the structure is frozen at every temperature. Anharmonicity, the long free paths of sound waves, any electrons' heat and a film's interfaces are left out.", "known_error": "It usually reads low, and it failed its check on films. For about 55 bulk oxide glasses at room temperature, it gave a median 0.8 of the measured value, and 0.65 to 1.1 for eight in ten. About a quarter of those were measured as diffusivities, which we multiplied by our own heat capacities. For 19 oxide and nitride films the median was 0.8 too, but that range was 0.5 to 1.6, and it predicted the changes between one laboratory's films no better than assuming none. In–Zn and In–Ga–Zn oxides read 0.45 to 0.75, and no oxide of Hf or Zr could be checked. Other temperatures are nearly unchecked, and the cold values can be much lower still, as Si₃N₄'s was at 100 K.", "numerical_tests": "In tests on three to fourteen oxide cells each, other k-points, a higher cutoff or HSE06 moved the value at 300 K by under 2%. Twice the atoms moved Al₂O₃'s by 2%, and SiO₂'s by −1 ± 8%. VASP's force constants, with our own sum, agreed within 3% in two cells.", "at_300_k_w_per_m_k": 0.926, "its_standard_error_over_the_cells": 0.03, "by_cell_at_300_k_w_per_m_k": {"1": 1.01, "2": 0.842, "3": 1.01, "4": 0.928, "5": 0.857, "6": 0.91}, "thermal_diffusivity_at_300_k_mm2_per_s": 0.547, "by_temperature_w_per_m_k": {"100 K": 0.457, "150 K": 0.637, "200 K": 0.764, "250 K": 0.856, "300 K": 0.926, "400 K": 1.02, "500 K": 1.09, "600 K": 1.13}}, "minimum_thermal_conductivity": {"method": "Cahill and Pohl's formula, for comparison, with the speeds of sound from Voigt's averages of VASP's r²SCAN+rVV10 elastic constants. For those a learned potential proposed how the ions follow a strain.", "known_error": "For about 75 oxides and nitrides, the value at 300 K was a median 1.0 times the measured one, and 0.7 to 1.6 for eight in ten. Such cells' Young's moduli average about a fifth under the measured ones, so the speeds are probably a tenth low.", "longitudinal_and_transverse_speeds_km_per_s": [5.7, 3.52], "at_300_k_w_per_m_k": 1.0, "at_high_temperature_w_per_m_k": 1.2}, "thermodynamics": {"method": "Our harmonic sums over the same r²SCAN+rVV10 modes of our DFT code, at constant volume.", "known_error": "They weren't checked against measurements. They leave out anharmonicity, expansion, the glass transition and the configurational entropy.", "heat_capacity_j_per_g_k": {"100 K": 0.26, "150 K": 0.409, "200 K": 0.535, "250 K": 0.641, "300 K": 0.731, "400 K": 0.87, "500 K": 0.966, "600 K": 1.03}, "vibrational_entropy_at_300_k_j_per_k_and_mole_of_atoms": 14.1, "zero_point_energy_mev_per_atom": 105.0}, "vibrations": {"method": "Our sums over the same harmonic r²SCAN+rVV10 modes and Allen–Feldman diffusivities of our DFT code, with the cells pooled. A participation ratio is 1 where all atoms share a mode's energy equally.", "known_error": "They weren't checked against measurements. In four cells of various glasses, VASP's wavenumbers agreed within about 5 cm⁻¹ (root mean square). So small a cell describes the lowest band poorly, and overstates a localised mode's participation ratio.", "columns": ["per cent of the modes", "their mean diffusivity in mm²/s", "per cent of the conductivity at 300 K", "their mean participation ratio at Γ", "per cent of the infrared intensity at Γ, by the Born charges of every cell"], "by_wavenumber_per_cm": {"0 to 100": [6.4, 0.914, 17.9, 0.46, 0.0], "100 to 200": [11.0, 0.829, 27.2, 0.51, 0.2], "200 to 300": [11.2, 0.643, 20.0, 0.48, 0.6], "300 to 400": [13.3, 0.476, 15.6, 0.49, 3.6], "400 to 500": [12.1, 0.324, 8.5, 0.45, 11.9], "500 to 600": [5.3, 0.28, 2.7, 0.42, 2.2], "600 to 700": [4.6, 0.382, 2.6, 0.37, 2.2], "700 to 800": [6.2, 0.349, 2.5, 0.32, 3.7], "800 to 900": [7.4, 0.176, 1.3, 0.23, 5.6], "900 to 1000": [2.8, 0.054, 0.1, 0.08, 11.7], "1000 to 1100": [8.1, 0.162, 0.7, 0.2, 39.2], "1100 to 1200": [7.4, 0.261, 0.7, 0.24, 14.2], "1200 to 1300": [3.1, 0.253, 0.2, 0.13, 3.4], "1300 to 1400": [0.9, 0.022, 0.0, 0.03, 1.2], "1400 to 1500": [0.1, 0.004, 0.0, 0.03, 0.1]}}, "dielectric_response": {"method": "Perturbation theory in r²SCAN+rVV10 by our DFT code, on a shifted 2×2×2 mesh, with the ions' part from the harmonic modes at Γ. One soft mode can dominate that part in a cell, so these are medians over every cell.", "known_error": "These weren't themselves checked against measurements. In 356 oxide cells both constants were a median 2% above those of a method in VASP, whose static constant erred by about 25% against measured oxides. That one was 1.6 to 1.8 times too high for five of nine films with much La or Zr, and only 0.4 to 0.6 of the four highest measured constants, those of Nb₂O₅, SrTa₂O₆, LaLuO₃ and a bismuth borate.", "electronic_dielectric_constant": 2.2, "static_dielectric_constant": 3.97, "mean_born_charges_e": {"O": -1.59, "P": 3.37, "Si": 3.23}}, "run_times": ["r²SCAN+rVV10 relaxation, perturbation theory with a field and Allen–Feldman sums in our DFT code, 6 runs (97 to 101 atoms): 314 to 480 s each on 16 vCPUs (AMD EPYC)."]}